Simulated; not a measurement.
{"formula": "GaTa4Te4Se4", "space_group": "F-43m", "property": "Raman spectrum", "method": {"name": "harmonic modes at Γ, from force constants by displacements in r²SCAN+rVV10", "program": "The DFT code, with our own scripts for the modes and their symmetries", "known_error": "In our tests on 8 metals, half of 23 measured Raman lines were met within 2.1%, but three were 13 to 15% off; none of those crystals had an imaginary mode at Γ."}, "notes": ["Only a few kinds of bond are examined in naming a mode's motion, so it may also stretch others.", "The lines' areas aren't calculated.", "Scattering by magnons is left out.", "A negative frequency is an imaginary one.", "The k-points can move a metal's low modes far: in our tests a denser mesh raised one by half in one metal, and made a large imaginary one real in another.", "The values leave out spin–orbit coupling."], "caution": "Some of these results are doubtful; see the notes after them.", "structure": {"cell": {"a": 10.897}, "sites": [["Ga", "4a", 0, 0, 0], ["Ta", "16e", 0.4025, 0.4025, 0.4025], ["Te", "16e", 0.136, 0.136, 0.136], ["Se", "16e", 0.6311, 0.6311, 0.6311]], "relaxed_in": "r²SCAN+rVV10", "starting_structure": "a calculated one from the Materials Project"}, "values": {"lines_allowed_by_symmetry": 12, "strongest_line_cm-1": null, "strongest_line_percent_of_area": null, "strongest_line_efficiency_1e-9_per_cm_per_sr": null, "total_efficiency_1e-9_per_cm_per_sr": null, "lines": [{"frequency_cm-1": -479, "symmetry": "T2", "kinetic_energy_and_motion": "Ta 71%, Se 29%"}, {"frequency_cm-1": -245, "symmetry": "E", "kinetic_energy_and_motion": "Ta 95%"}, {"frequency_cm-1": 90, "symmetry": "T2", "kinetic_energy_and_motion": "Te 53%, Ga 28%"}, {"frequency_cm-1": 123, "symmetry": "E", "kinetic_energy_and_motion": "Te 95%"}, {"frequency_cm-1": 140, "symmetry": "T2", "kinetic_energy_and_motion": "Te 81%"}, {"frequency_cm-1": 172, "symmetry": "A1", "kinetic_energy_and_motion": "Ta 67%, Te 18%"}, {"frequency_cm-1": 187, "symmetry": "E", "kinetic_energy_and_motion": "Se 90%; stretches Ta–Se"}, {"frequency_cm-1": 189, "symmetry": "A1", "kinetic_energy_and_motion": "Te 82%, Ta 16%"}, {"frequency_cm-1": 189, "symmetry": "T2", "kinetic_energy_and_motion": "Se 64%, Ta 36%; stretches Ta–Se"}, {"frequency_cm-1": 229, "symmetry": "T2", "kinetic_energy_and_motion": "Ga 66%, Te 33%; stretches Ga–Te"}, {"frequency_cm-1": 255, "symmetry": "A1", "kinetic_energy_and_motion": "Se 83%, Ta 17%; stretches Ta–Se"}, {"frequency_cm-1": 266, "symmetry": "T2", "kinetic_energy_and_motion": "Se 75%, Ta 24%; stretches Ta–Se"}], "optical_modes_by_where_symmetry_allows_them": {"Raman": "3A1 + 3E", "Raman and infrared": "6T2", "neither Raman nor infrared": "3T1"}}, "ground_state": {"method": "r²SCAN+rVV10", "program": "dft", "energy_above_hull_meV_per_atom": 0, "magnetic_order": "ferromagnetic", "kind_of_order_is_decided_in_this_method": false}, "notes_on_the_results": {"notes": ["In frozen waves, with the same functional and other k-points, the mode nearest to the one at 479i cm⁻¹ lies at 217i, so that frequency is doubtful.", "In frozen waves, with the same functional and other k-points, the mode nearest to the one at 245i cm⁻¹ lies at 217i, so that frequency is doubtful.", "In r²SCAN+rVV10 the crystal has no gap, so any laser would be in resonance.", "Unless it comes from the unevenness of this run's forces, an imaginary frequency means that in r²SCAN+rVV10 the crystal would distort along that vibration. Moving the atoms along the vibration at 479i cm⁻¹ would lower the space group to R3m or Imm2, or further, depending on how its components are combined.", "The forces are far from proportional to the displacements, so these frequencies are rough.", "Its harmonic spectrum, by frozen waves, has a mode of 217i cm⁻¹ at Γ, so the crystal may distort at 0 K, and all of this is for the undistorted structure. r²SCAN can invent an imaginary mode in a magnetic metal: in our test it gave a stable ferromagnet (hcp Co) a large one, in two programs. But 13% of the modes in its spectrum are imaginary, against 1% in that test.", "The remaining notes are on the crystal's structure and ground state.", "The magnetic order is undecided, since the lowest states are too close to rank with confidence. DFT often gives a metal weak moments that the real one lacks, so this one's may not be real.", "The ground state's Fermi level lies about 0.3 eV above a gap of about 0.4 eV, with 1 electron between them for every 13 atoms."]}, "run_times": {"this_property": ["r²SCAN+rVV10 finite-difference Γ-point phonons with their ground state (13 atoms, 7×7×7 k-mesh, spin-polarised): 67 min on 16 vCPUs (AMD EPYC)."]}}